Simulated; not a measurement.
{"formula": "CsGaSnTe3", "space_group": "Cmcm", "property": "Bader charges", "method": {"name": "r²SCAN+rVV10, with Bader's analysis of the density", "program": "our DFT code", "known_error": "In our tests on over 100 crystals, our DFT code's and VASP's mean charges of an element differed by 0.01 e in the median, and by about 0.3 e at most, in perchlorates, where our DFT code's match a calculation with all the electrons."}, "notes": ["Sites are numbered by element in the order of the structure's list, and are given only where an element's atoms differ by 0.05 e or more.", "A Bader charge is not an oxidation state: in a salt it's usually smaller, and in an alloy it also counts how the atoms share the space.", "Our own script averages the atoms' charges, and gives any maximum of the density on a bond between two like atoms of a non-metal or metalloid to those atoms.", "Electrons between the atoms, as in an electride, count as an atom's unless the density has a maximum there.", "The values leave out spin–orbit coupling."], "values": {"mean_charges_e": {"Cs": 0.77, "Ga": 0.64, "Sn": 0.75, "Te": -0.72}, "charges_of_unlike_sites_e": {"Te1": -0.67, "Te2": -0.74}, "mean_basin_volumes_Å3": {"Cs": 39.9, "Ga": 18.0, "Sn": 24.2, "Te": 46.0}}, "structure": {"cell": {"a": 4.457, "b": 16.678, "c": 11.849}, "sites": [["Cs", "4c", 0, 0.2616, 0.25], ["Ga", "4c", 0, 0.5475, 0.25], ["Sn", "4a", 0, 0, 0], ["Te", "4c", 0, 0.9499, 0.25], ["Te", "8f", 0, 0.3729, 0.5608]], "relaxed_in": "r²SCAN+rVV10", "starting_structure": "a calculated one from the Open Quantum Materials Database"}, "ground_state": {"method": "r²SCAN+rVV10", "program": "our DFT code", "energy_above_hull_meV_per_atom": 30, "magnetic_order": "none"}, "run_times": {"this_property": ["Our DFT code, r²SCAN+rVV10 single point with Bader charges (12 atoms, 240 k-points): 25 s on 16 vCPUs (Intel Xeon)."]}}